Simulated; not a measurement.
{"title": "Diffusion of Mg through β-W, by vacancies", "series": ["Guests in β-W, on the host's site", "Mg in elemental metals, on the host's site"], "method": "Plane-wave PAW DFT in our DFT code, in a neutral periodic cell of the ideal crystal, of fixed size, at 0 K, with no zero-point energy or spin–orbit coupling. The learned potential PET-OMat-S 1.0 proposed starting structures, and gives none of the values. r²SCAN relaxed them with quicker settings: a 2×2×2 k-mesh, a smearing of 0.2 eV, coarser grids, larger cores for a host's late metals, and plane waves that fade out around 390 eV. r²SCAN's energies are single points at those structures, on a 5×5×5 mesh (interpolated from a coarser one) with that cutoff at 390 eV and a search for lower electronic and magnetic states, and are extrapolated from a smearing of 0.1 eV to none. PBEsol, RPBE and optB86b-vdW gave single points on the coarse mesh, with spin only where r²SCAN has moments and with those structures stretched to each one's own lattice, and take r²SCAN's correction for the mesh. As a second code, VASP repeated r²SCAN's single points on the coarse mesh, at 600 eV and with its own PAW datasets, and takes the same correction. It's left out where its run seems to have lost the guest's moment, or didn't converge.", "search": "The potential found 16 forms and tried 61 paths between them. r²SCAN then made 23 relaxations, screened the saddles that could matter by single points, and made 10 climbing-image elastic bands, from bent starts. No saddle's vibrations were calculated. The search allows one vacancy, within 5.1 Å of the guest, and at most one host atom on a wrong site, so it leaves out clusters of vacancies. This is diffusion through the perfect lattice, while in a real film grain boundaries are often much faster.", "definitions": "The migration barrier is the highest saddle of the lowest path found on which the guest can travel without end, over the defect's lowest form. The pair has to travel as a whole, so the vacancy must also get round the guest, or leave it and come back. A binding energy is positive where the two attract. The activation energies are the highest saddle over the lone guest on its site, with and without the cost of making the vacancy, and hold at low temperature while few guests are paired. But where a vacancy costs less than the binding energy, most guests on these sites are paired in equilibrium, so the one with equilibrium vacancies counts from the pair, and equals the migration barrier. Clusters aren't allowed for. A guest that prefers another sort of site has to pay that difference too. A removed host atom joins the host. A relaxation volume is by how much the defect would swell a free crystal, and directions are on the conventional cell's three axes.", "known_errors": "Against measurements, the main method's activation energies were 7% off on average (0.23 eV, and at worst 32% too low, for Pt in Pt) for self-diffusion in 9 metals, and 6% off on average (0.22 eV, and at worst 17% too high, for Al in Zr) for 14 solutes in Ni, W, Ti and Zr. Differences between guests in one host were off by 0.28 eV, which is 74% of their mean size, and 10 of the 11 over 0.3 eV had the right sign. That misses our mark for the differences. The barrier wasn't checked apart from the other terms. In tests, a final mesh 1.6 times as dense moved 9 barriers by 0.01 eV on average (0.4% of their size, and 0.03 eV at most), and 21 vacancies' formation energies by 0.03 eV on average (1.4% of their size, and 0.13 eV at most). Cells of twice the size moved 14 barriers by 0.09 eV on average (3.0% of their size, and 0.39 eV at most), and 12 vacancies' formation energies by 0.07 eV on average (2.3% of their size, and 0.29 eV at most). VASP in our DFT code's place moved 7 barriers by 0.01 eV on average (0.3% of their size, and 0.02 eV at most), and 4 vacancies' formation energies by 0.01 eV on average (0.3% of their size, and 0.02 eV at most). The search can miss a lower path or form. Of 53 routes that a test searched again, twice as hard and with other potentials, 4 ended with a saddle or a resting form over 0.1 eV lower, and 2 with one that much higher, by up to 23% of the barrier. Binding energies are less sure in proportion. The denser mesh moved 7 of them by 0.03 eV on average (9% of their size, and 0.06 eV at most), and the larger cells moved 10 by 0.04 eV (10%, and 0.14 eV at most).", "host": {"name": "β-W", "structure": "A15 (the β phase)", "space_group": "Pm-3n (223)", "r²SCAN lattice constants, Å": [5.054, 5.054, 5.054], "r²SCAN bulk modulus, GPa": 314, "supercell": "128 sites, at least 14.29 Å from their images"}, "values": {"migration barrier, eV": {"r²SCAN": 3.24, "PBEsol": 3.1, "RPBE": 3.05, "optB86b-vdW": 3.02, "r²SCAN in VASP": 3.26}, "vacancy's formation energy, eV": {"r²SCAN": 3.76, "PBEsol": 3.75, "RPBE": 3.47, "optB86b-vdW": 3.61, "r²SCAN in VASP": 3.8}, "activation energy with equilibrium vacancies, eV": {"r²SCAN": 6.44, "PBEsol": 6.25, "RPBE": 5.95, "optB86b-vdW": 6.08, "r²SCAN in VASP": 6.49}, "binding energy of the lowest pair, eV": {"r²SCAN": 0.56, "PBEsol": 0.6, "RPBE": 0.57, "optB86b-vdW": 0.55, "r²SCAN in VASP": 0.56}, "activation energy at a fixed concentration of vacancies, eV": {"r²SCAN": 2.68, "PBEsol": 2.5, "RPBE": 2.48, "optB86b-vdW": 2.47, "r²SCAN in VASP": 2.69}, "the path's highest hop that moves the guest": {"in which": "the guest moves 3.16 Å", "its top over the lowest pair, eV": {"r²SCAN": 2.95, "PBEsol": 2.92, "RPBE": 2.8, "optB86b-vdW": 2.82, "r²SCAN in VASP": 2.95}}, "directions": "That barrier is for travel along [0 1 0] or any equivalent. A vacancy that goes further than 5.1 Å from the guest wasn't tried, and might open more directions at that barrier.", "migration barrier in all three dimensions (an upper bound), eV": {"r²SCAN": 3.28, "PBEsol": 3.14, "RPBE": 3.11, "optB86b-vdW": 3.06, "r²SCAN in VASP": 3.3}, "agreement": "r²SCAN, PBEsol, RPBE and optB86b-vdW put the migration barrier from 3.02 to 3.24 eV, a spread of 7% of r²SCAN's value."}, "rates": {"about": "Each is log₁₀ of a rate in s⁻¹, as ν exp(−E/kT) with that functional's energy. ν is 2.9 THz, the frequency in a sine-shaped well of the limiting hop's r²SCAN height, length and mass. That leaves out the entropy and the number of equivalent hops, which can add two or more decades, and an error of 0.1 eV is 0.75 decades at 400 °C.", "one pair's passages over the highest saddle": {"100 °C": {"r²SCAN": -31.3, "PBEsol": -29.4, "RPBE": -28.7, "optB86b-vdW": -28.3}, "400 °C": {"r²SCAN": -11.8, "PBEsol": -10.8, "RPBE": -10.3, "optB86b-vdW": -10.2}, "800 °C": {"r²SCAN": -2.7, "PBEsol": -2.1, "RPBE": -1.8, "optB86b-vdW": -1.7}}, "one guest atom's, with equilibrium vacancies": {"100 °C": {"r²SCAN": -74.5, "PBEsol": -71.9, "RPBE": -67.8, "optB86b-vdW": -69.6}, "400 °C": {"r²SCAN": -35.8, "PBEsol": -34.3, "RPBE": -32.1, "optB86b-vdW": -33.0}, "800 °C": {"r²SCAN": -17.8, "PBEsol": -16.9, "RPBE": -15.5, "optB86b-vdW": -16.1}}}, "the lowest form, in r²SCAN": {"form": "The guest is on a site of W, 0.33 Å from its centre. Empty site: W (2.2 Å from the guest).", "guest's nearest atoms' distances, Å": {"W": [2.76, 2.76, 2.81, 2.95, 2.95, 3.02, 3.02, 3.02, 3.02, 3.21, 3.21, 3.21, 3.21]}, "guest's Bader charge, e": 1.58, "guest's Bader volume, Å³": 5.6, "guest's moment, μB": 0.0, "relaxation volume, Å³": -4.9, "atoms around the guest (x y z from it, Å)": "W -0.99 0.00 2.58; W -0.99 0.00 -2.58; W 2.81 0.00 0.00; W 1.57 -2.50 0.00; W 1.57 2.50 0.00; W -0.93 -2.56 1.29; W -0.93 -2.56 -1.29; W -0.93 2.56 1.29; W -0.93 2.56 -1.29; W 1.56 -1.26 2.51; W 1.56 -1.26 -2.51; W 1.56 1.26 2.51; W 1.56 1.26 -2.51"}, "the highest saddle, in r²SCAN": {"on a hop in which": "an atom of W moves 2.75 Å", "that atom's nearest atoms' distances, Å": {"W": [2.47, 2.63, 2.69, 2.75, 3.05], "Mg": [2.67]}, "guest's nearest atoms' distances, Å": {"W": [2.56, 2.63, 2.67, 2.72, 2.77, 2.88, 2.95, 2.97, 3.02, 3.02, 3.06, 3.08, 3.27]}, "guest's Bader charge, e": 1.57, "guest's Bader volume, Å³": 4.7, "guest's moment, μB": 0.0, "relaxation volume, Å³": -5.8, "atoms around the guest (x y z from it, Å)": "W -2.56 0.11 0.13; W 2.63 0.02 0.02; W 1.33 1.84 1.40; W -1.25 0.11 -2.42; W 1.31 -2.44 0.13; W -1.17 0.17 2.62; W -1.24 -2.42 -1.15; W 1.28 -1.18 -2.40; W -1.22 -2.38 1.39; W 1.29 1.37 -2.37; W 1.30 -0.96 2.59; W -1.18 2.61 -1.13; W -1.30 2.65 1.40"}, "path": {"about": "Energies here are r²SCAN's with the quicker settings, over form A, which is the lowest with the final ones. These hops can be repeated without end, and each round advances the guest by 2.53 Å along [0 1 0] on average.", "forms": {"A": {"energy, eV": 0.0, "form": "The guest is on a site of W, 0.33 Å from its centre. Empty site: W (2.2 Å from the guest)."}, "B": {"energy, eV": 0.94, "form": "The guest is on a site of W, 0.16 Å from its centre. Empty site: W (2.7 Å from the guest)."}, "C": {"energy, eV": 0.8, "form": "The guest is on a site of W, 0.04 Å from its centre. Empty site: W (3.1 Å from the guest)."}}, "hops": [{"from": "A", "to": "B", "in which": "an atom of W moves 2.89 Å", "top, eV": 3.08}, {"from": "B", "to": "C", "in which": "an atom of W moves 2.75 Å", "top, eV": 3.25}, {"from": "C", "to": "C", "in which": "the guest moves 3.16 Å", "top, eV": 2.99}, {"from": "C", "to": "B", "in which": "an atom of W moves 2.75 Å", "top, eV": 3.25}, {"from": "B", "to": "A", "in which": "an atom of W moves 2.89 Å", "top, eV": 3.08}]}, "run_times": ["r²SCAN relaxation of the perfect supercell, in our DFT code (128 atoms): 149 s on 16 vCPUs (AMD EPYC).", "r²SCAN single points at the full cutoff, on the fine mesh with a search for lower electronic states, and on the coarse mesh, in our DFT code, 2 runs (127 to 128 atoms): 1,585 to 1,845 s each on 16 vCPUs (AMD EPYC).", "single points in PBEsol, RPBE, optB86b-vdW, in our DFT code, 2 runs (127 to 128 atoms): 244 to 515 s each on 8 vCPUs (AMD EPYC, Intel Xeon).", "relaxations of a reference crystal or molecule in each functional, in our DFT code, 6 runs (1 to 8 atoms): 4 to 27 s each on 8 vCPUs (AMD EPYC, Intel Xeon).", "a search for forms and paths with the learned potential PET-OMat-S 1.0, which only proposes structures (127 atoms): 328 s on 8 vCPUs (Intel Xeon).", "a stretch of the search for the lowest path, which is many r²SCAN relaxations and elastic bands, in our DFT code (127 atoms): 292 s on one H100.", "r²SCAN single points at the full cutoff, on the fine mesh with a search for lower electronic states, and on the coarse mesh, in our DFT code, 7 runs (127 to 128 atoms): 41 to 56 s each on one H100.", "single points in PBEsol, RPBE, optB86b-vdW, in our DFT code, 2 runs (127 to 128 atoms): 12 to 43 s each on one H100.", "a search for single sites' forms with the learned potential PET-OMat-S 1.0, which only proposes structures, 2 runs (127 to 128 atoms): 81 to 519 s each on 4 vCPUs (AMD EPYC).", "r²SCAN relaxations of one site, in our DFT code, 2 runs (127 to 128 atoms): 473 to 580 s each on 8 vCPUs (AMD EPYC 9755, Intel Xeon)."]}